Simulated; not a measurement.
{"material": "amorphous Zn₇₈Ga₂₂ oxide", "nominal_atomic_percent": {"Ga": 10.43, "O": 52.61, "Zn": 36.97}, "how_its_cells_were_made": "The learned potential PET-MAD-S 1.6 cooled 6 melts of about 97 atoms (starting temperature 2800 to 3400 K) at 62 to 200 K/ps, with its pressure corrected to DFT's, to 45% of their starting temperature, and then to 300 K in a few ps. VASP, in r²SCAN+rVV10 without spin, then relaxed each glass's atoms and volume at 0 K. Springs kept the hot anions from pairing. So fast a quench leaves more disorder than a real glass has, and the composition may really crystallise or unmix.", "cell": "Number 1 of 6. One cell's values scatter about the glass's.", "atoms_in_the_cell": {"Ga": 10, "O": 52, "Zn": 37}, "structure": {"method": "A learned potential's quench, last relaxed in r²SCAN+rVV10 by our DFT code.", "cubic_cell_side_angstrom": 10.647, "positions_angstrom": {"Ga": [[10.02, 9.89, 6.71], [10.22, 5.29, 8.04], [5.48, 3.92, 7.08], [7.52, 0.27, 4.1], [9.04, 5.54, 10.62], [10.59, 0.09, 9.52], [5.35, 2.42, 2.34], [0.04, 4.09, 4.96], [6.69, 8.99, 6.46], [5.58, 1.81, 9.85]], "O": [[6.8, 8.7, 1.85], [3.01, 8.86, 7.77], [9.01, 0.72, 8.81], [4.38, 0.78, 1.97], [6.61, 2.44, 8.43], [2.1, 7.41, 10.4], [10.19, 6.5, 9.59], [0.11, 5.89, 4.64], [4.93, 6.66, 3.72], [5.11, 8.87, 10.35], [1.22, 6.09, 7.5], [3.96, 1.15, 9.17], [1.63, 2.5, 1.2], [0.01, 0.86, 6.23], [6.68, 4.08, 2.64], [6.48, 9.51, 4.71], [6.84, 1.41, 2.83], [5.23, 3.05, 0.5], [4.09, 3.48, 3.28], [5.96, 7.36, 6.68], [5.67, 5.06, 8.5], [8.9, 10.36, 2.95], [9.85, 4.84, 1.45], [8.91, 6.4, 7.27], [9.42, 2.16, 1.14], [2.29, 2.9, 6.98], [10.13, 3.78, 6.76], [5.98, 10.16, 7.75], [8.4, 9.09, 7.12], [7.84, 1.12, 5.7], [9.47, 4.05, 9.41], [8.27, 8.73, 10.16], [10.34, 7.96, 2.23], [3.05, 0.45, 5.56], [7.04, 4.36, 6.13], [0.86, 1.67, 9.32], [0.17, 9.27, 8.34], [2.87, 8.68, 2.09], [4.91, 2.37, 6.29], [2.21, 4.2, 9.68], [2.85, 7.62, 5.1], [7.93, 6.73, 4.09], [7.29, 5.92, 0.01], [0.14, 10.15, 0.58], [4.41, 5.92, 0.82], [1.98, 5.64, 2.32], [3.96, 4.91, 6.34], [1.15, 0.16, 3.28], [1.47, 3.13, 4.34], [9.09, 3.6, 4.18], [10.55, 8.6, 5.43], [6.71, 0.57, 10.64]], "Zn": [[8.56, 3.53, 2.28], [10.51, 9.36, 3.63], [3.39, 3.34, 5.2], [2.61, 4.65, 7.82], [1.21, 6.99, 5.78], [8.05, 0.88, 1.37], [7.34, 4.94, 4.27], [3.04, 7.08, 3.2], [8.45, 2.5, 9.01], [0.06, 6.1, 2.66], [2.96, 10.52, 2.72], [2.44, 5.53, 0.36], [7.5, 10.17, 9.1], [8.39, 2.92, 5.88], [2.25, 3.68, 2.57], [2.62, 2.29, 10.12], [3.84, 7.8, 0.58], [4.51, 6.63, 5.67], [8.78, 8.87, 1.46], [5.65, 4.84, 10.39], [5.06, 5.18, 2.51], [2.96, 9.31, 5.93], [0.18, 3.28, 0.07], [9.24, 7.95, 8.67], [1.37, 1.21, 4.91], [6.32, 1.19, 6.84], [6.65, 7.71, 0.1], [0.56, 2.24, 7.5], [7.06, 5.99, 7.51], [0.33, 1.08, 1.79], [9.17, 7.09, 5.42], [1.13, 8.52, 1.0], [1.64, 7.8, 8.59], [4.35, 9.65, 8.78], [6.48, 7.86, 3.55], [3.45, 1.36, 7.24], [5.56, 10.1, 1.27]]}}, "density": {"method": "The volume that VASP's r²SCAN+rVV10 gave after the learned potential's quench.", "known_error": "It was 4% from the measured density (root mean square) in 45 oxide glasses and dense films.", "g_per_cm3": 5.43}, "thermal_conductivity": {"method": "Calculated by the harmonic theory of Allen and Feldman, in r²SCAN+rVV10 without spin, by our plane-wave PAW DFT code. That relaxed the cell's atoms again at its volume, to 0.003 eV/Å, and found its force constants by perturbation theory, at 500 eV and Γ. They were interpolated to 4×4×4 wavevectors, with the long-ranged forces of the Born charges. A mode's diffusivity sums its couplings to the others by the heat flux, and we gave that sum's delta function a Gaussian's standard deviation of 0.97 meV, which is four spacings of the lower half of the modes. The modes have Bose–Einstein statistics, and the structure is frozen at every temperature. Anharmonicity, the long free paths of sound waves, any electrons' heat and a film's interfaces are left out.", "known_error": "It usually reads low, and it failed its check on films. For about 55 bulk oxide glasses at room temperature, it gave a median 0.8 of the measured value, and 0.65 to 1.1 for eight in ten. About a quarter of those were measured as diffusivities, which we multiplied by our own heat capacities. For 19 oxide and nitride films the median was 0.8 too, but that range was 0.5 to 1.6, and it predicted the changes between one laboratory's films no better than assuming none. In–Zn and In–Ga–Zn oxides read 0.45 to 0.75, and no oxide of Hf or Zr could be checked. Other temperatures are nearly unchecked, and the cold values can be much lower still, as Si₃N₄'s was at 100 K.", "cautions": ["Some of these results are doubtful; see the notes after them."], "at_300_k_w_per_m_k": 0.788, "along_x_y_and_z_at_300_k_w_per_m_k": [0.75, 0.813, 0.8], "by_temperature_w_per_m_k": {"100 K": 0.487, "150 K": 0.614, "200 K": 0.696, "250 K": 0.75, "300 K": 0.788, "400 K": 0.832, "500 K": 0.856, "600 K": 0.87}, "notes_on_the_results": {"cautions": ["In this cell, the Bragg reflections are near or over our limit for a glass, so there may be some crystalline order."]}}, "dielectric_response": {"method": "Perturbation theory in r²SCAN+rVV10 by our DFT code, on a shifted 2×2×2 mesh, with the ions' part from the harmonic modes at Γ. One soft mode can dominate that part in a cell.", "known_error": "These weren't themselves checked against measurements. In 356 oxide cells both constants were a median 2% above those of a method in VASP, whose static constant erred by about 25% against measured oxides. That one was 1.6 to 1.8 times too high for five of nine films with much La or Zr, and only 0.4 to 0.6 of the four highest measured constants, those of Nb₂O₅, SrTa₂O₆, LaLuO₃ and a bismuth borate.", "electronic_dielectric_constant": 4.04, "static_dielectric_constant": 11.7, "mean_born_charges_e": {"Ga": 2.82, "O": -2.02, "Zn": 2.08}}, "notes_on_the_results": {"remarks": ["2 of the 6 melts showed Bragg peaks at first, and ended amorphous only when cooled again, faster."]}, "run_times": ["r²SCAN+rVV10 relaxation, perturbation theory with a field and Allen–Feldman sums in our DFT code (99 atoms): 631 s on 16 vCPUs (AMD EPYC)."]}